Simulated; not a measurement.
{"formula": "NbO(PO4)", "space_group": "Pna2_1", "property": "Seebeck coefficient against doping and temperature", "of": {"carriers": "electrons"}, "method": {"name": "Boltzmann equation at a constant relaxation time, on HSE06's bands with spin–orbit coupling, as our own script fitted them to its levels and r²SCAN's", "program": "The DFT code and BoltzTraP2 26.3.1", "known_error": "In our only tests with gaps over 1 eV in r²SCAN, on three oxides and TiCoSb, whose gaps reach 2.2 eV, it fell short of all 14 measured coefficients, typically by a third. Our checks add no k-points between the lines that a note describes, so a value can occasionally be off by several times what they show, above all where many bands cross near an edge, as in a supercell."}, "notes": ["Each mass is that of one parabolic band with as many electrons and the same conductivity or Seebeck coefficient.", "While one sign of carrier conducts, the coefficient depends on how the relaxation time changes with energy, and not on its length. The second set of values has scattering in proportion to the density of states, which in doped crystals missed measurements by more, nearly always falling short, and sometimes had the wrong sign.", "The highest power factor is sought among the dopings of 10¹⁷ to 10²¹ per cm³ that give the coefficient the carriers' own sign, and leave the Fermi level within 0.5 eV of the gap.", "Doping only moves the Fermi level in the static crystal's bands, which is crude at 10²¹ per cm³. Phonon drag and polarons are left out, and whether the crystal can be so doped or so heated isn't calculated.", "The remaining notes are on the crystal's structure and ground state.", "The gap in r²SCAN is typically 20 to 30% too narrow, by our tests."], "caution": "Some of these results are doubtful; see the notes after them.", "values": {"net_doping_per_cm3": [1e+18, 1e+19, 1e+20, 1e+21], "seebeck_coefficient_microvolt_per_K": {"300 K": [-674, -476, -280, -79], "600 K": [-718, -520, -320, -112], "900 K": [-736, -538, -339, -130]}, "seebeck_coefficient_with_scattering_by_density_of_states_microvolt_per_K": {"300 K": [-639, -443, -262, -109], "600 K": [-737, -539, -342, -141], "900 K": [-758, -560, -361, -150]}, "seebeck_coefficient_by_axis_microvolt_per_K": {"a": {"300 K": [null, null, null, null], "600 K": [null, null, null, null], "900 K": [null, null, null, null]}, "b": {"300 K": [null, null, null, null], "600 K": [null, null, null, null], "900 K": [null, null, null, null]}, "c": {"300 K": [-677, -479, -282, -79], "600 K": [-719, -521, -321, -112], "900 K": [-736, -538, -338, -129]}}, "conductivity_over_relaxation_time_1e18_per_ohm_m_s": {"300 K": [0.027, 0.27, 2.7, 26], "600 K": [0.026, 0.26, 2.6, 25], "900 K": [0.025, 0.25, 2.5, 24]}, "conductivity_over_relaxation_time_by_axis_1e18_per_ohm_m_s": {"a": {"300 K": [null, null, null, null], "600 K": [null, null, null, null], "900 K": [null, null, null, null]}, "b": {"300 K": [null, null, null, null], "600 K": [null, null, null, null], "900 K": [null, null, null, null]}, "c": {"300 K": [0.079, 0.79, 7.9, 77], "600 K": [0.077, 0.77, 7.6, 74], "900 K": [0.073, 0.73, 7.3, 70]}}, "fermi_level_above_the_conduction_band_bottom_eV": {"300 K": [-0.13, -0.07, -0.01, 0.09], "600 K": [-0.32, -0.2, -0.08, 0.09], "900 K": [-0.51, -0.33, -0.15, 0.07]}, "conductivity_mass_in_electron_masses": {"300 K": [1.0, 1.0, 1.0, 1.1], "600 K": [1.1, 1.1, 1.1, 1.1], "900 K": [1.1, 1.1, 1.1, 1.2]}, "seebeck_mass_in_electron_masses": {"300 K": [4.0, 4.0, 4.0, 2.7], "600 K": [2.9, 2.8, 2.8, 2.1], "900 K": [2.2, 2.2, 2.1, 1.7]}, "highest_power_factor_over_relaxation_time_1e10_W_per_m_K2_s": {"300 K": 28, "600 K": 40, "900 K": 46}, "doping_at_that_power_factor_per_cm3": {"300 K": 3e+20, "600 K": 5e+20, "900 K": 5e+20}, "seebeck_coefficient_at_that_power_factor_microvolt_per_K": {"300 K": -176, "600 K": -184, "900 K": -188}, "gap_of_these_bands_eV": 3.89}, "structure": {"cell": {"a": 11.329, "b": 6.703, "c": 5.35}, "sites": [["Nb", "4a", 0.0624, 0.1676, 0], ["P", "4a", 0.154, 0.4716, 0.4895], ["O", "4a", 0.005, 0.017, 0.2723], ["O", "4a", 0.082, 0.6652, 0.5008], ["O", "4a", 0.1221, 0.3363, 0.7078], ["O", "4a", 0.1329, 0.3696, 0.2394], ["O", "4a", 0.2147, 0.0272, 0.0063]], "relaxed_in": "r²SCAN", "starting_structure": "a calculated one from the Materials Project"}, "ground_state": {"method": "r²SCAN", "program": "dft", "energy_above_hull_meV_per_atom": 0, "magnetic_order": "none"}, "notes_on_the_results": {"notes": ["The bands are r²SCAN's, corrected by a fit to HSE06's own levels at 36 k-points. Near the edges the fit misses a point that is left out of it by about 2 meV, on average.", "The bands have a gap of 3.89 eV, against a gap of 2.90 eV in r²SCAN with spin–orbit coupling.", "Within 0.3 eV of their bottom, the conduction bands have minima at Γ (one valley) and at the zone-boundary point k = (0.5, 0, 0) (one valley, 0.03 eV higher). Here k is in the reciprocal axes of the conventional cell. Valleys with a barrier of under 15 meV between them count as one. Where two bands cross, the interpolation can make the crossing look like a valley.", "The sums count the calculated bands' states within 1.2 eV of the band edges, with BoltzTraP2's limit on the Fermi function's argument (fd._FD_XMAX) set to 60. For the second set, our script finds the mean squared velocity at each energy in bins of 0.005 meV, on up to eight randomly shifted k-meshes.", "BoltzTraP2 interpolated the bands from 379 k-points that symmetry leaves distinct, and misses further points near the edges by about 1 meV. The crystal's lattice planes lie up to 11.3 Å apart, so each k-point near a band edge was put on a line of 12 across the zone, at right angles to those planes. As a check, the sums were repeated with lines of half as many, and with a Fourier series that is smoother from one line to the next, each time with other random shifts. That changes the given tables of Seebeck coefficients and conductivities by 3% or less, with a coefficient's size taken as at least 86 μV/K and at most 500. The values along an axis are null wherever it conducts under 2% as well as the best, since the fit's errors of a few meV can exceed the bands' own dispersion along it.", "The values without an axis are for grains of all orientations side by side. It can conduct under 5% as well along a and along b as it does at best, so the coefficient there is of little use."]}, "run_times": {"this_property": ["r²SCAN+SOC single point with band energies, 8 runs (28 atoms, 24 k-points): from 12 s (bands at 6 k-points) to 2.2 min (bands at 55 k-points) on 16 vCPUs, summing to 9.3 min.", "Gaussian-process model of a hybrid's correction to the bands, 3 runs: 2 to 3 s each on 4 vCPUs (AMD EPYC), summing to 8 s.", "HSE06+SOC single point with band energies, 4 runs (28 atoms, 12 k-points, light settings): from 2.6 min to 4.3 min (both of those: bands at 6 k-points) on 32 vCPUs (Intel Xeon), summing to 14 min.", "r²SCAN+SOC single point with band energies, 2 runs (28 atoms, 24 k-points, bands at 64 k-points): 3.2 to 4.7 min each on 16 vCPUs (Intel Xeon).", "BoltzTraP2, band interpolation and Boltzmann transport, 3 runs (28 atoms, 40 bands): from 29 s (300 irreducible k-points) to 31 s (379 irreducible k-points) on 4 vCPUs (AMD EPYC), summing to 91 s.", "BoltzTraP2, band interpolation and search for valleys (28 atoms, 40 bands, 257 irreducible k-points): 3 s on 4 vCPUs (AMD EPYC).", "Together these used 12 vCPU-hours."]}}